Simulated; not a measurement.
{"reaction": "[Al(NMe2)3]2 → 2 Al(NMe2)3", "what": "Splitting the dimer of tris(dimethylamido)aluminium, in the gas", "ligands": {"NMe2": "dimethylamido"}, "about": "Each species is calculated as one uncharged molecule in vacuum, in its lowest form found, whatever its form in a real solid, liquid or vapour. Molecules are chosen to fill series, and some have never been made.", "series": ["Splitting the dimer of M(NMe2)3, in the gas", "Splitting the dimer of AlZ3, in the gas"], "method": {"program": "The DFT code, in Gaussian basis sets, with all electrons and scalar relativity (X2C).", "structures": "Shapes, conformers and spins were searched with the learned potential OrbMol-v2. The lowest few of each spin were then relaxed in PBE0-D3(BJ), which also gave the harmonic vibrations. That used x2c-TZVPPall on C and H, and the energies' basis on other atoms.", "energies": "Single points on those structures, each with a search for lower electronic states, in x2c-TZVPPall (quadruple zeta from K on) with added diffuse functions, and with no counterpoise correction. Open shells are unrestricted, and so is a singlet where that lowers it. Each species has the spin that is lowest in ωB97M-V, which is the main method. ωB97M(2) is a double hybrid.", "thermal_terms": "An ideal gas at 1 bar, of rigid rotors with PBE0-D3(BJ)'s unscaled harmonic vibrations. The entropy of modes under about 100 cm⁻¹ is damped by Grimme's formula. Only one conformer counts, so entropies and free energies of floppy molecules are rough. All the methods share these terms, and the spin–orbit shift.", "charges_and_bond_orders": "Intrinsic charges and spin populations come from the DFT code's own form of intrinsic atomic orbitals, and bond orders are Wiberg–Mayer indices in similar orbitals.", "spin_orbit_coupling": "Only degenerate radicals' first-order lowering is counted, from their PBE0 orbitals, or for a free atom from the DFT code's built-in PBE atom."}, "check_against_measurements": "This reaction counts as unchecked, as the check had too few cases like it. On 20 measured enthalpies of splitting dimers (halides of Li, Na, K, Al, Ga, In, Sn and Fe, and Al2Me6), ωB97M-V is off by a mean of 5 kJ/mol (3.1%), and passes the marks that were set beforehand.", "check_of_the_search": "Of 139 random reactions that were searched again, with 2.5 times the effort and other random starts, 0 of 263 species and 2 of 32 saddles came out over 4 kJ/mol lower. The largest fall in a barrier was 41 kJ/mol (13%). The reaction enthalpies moved by a mean of 0.1 kJ/mol (0.04%). That leaves out 1 whose repeat hadn't ended.", "products_less_reactants": {"enthalpy_at_298_K_kJ_per_mol": {"ωB97M-V": 203.2, "PBE0-D3(BJ)": 200.9, "r²SCAN-D4": 194.6, "ωB97M(2)": 196.8}, "agreement": "The 4 values agree on its sign. They span 9 kJ/mol, or 4% of ωB97M-V's.", "its_parts_kJ_per_mol": {"ωB97M-V electronic energy": 210.3, "spin–orbit shift": 0.0, "PBE0-D3(BJ) zero-point energy": -9.6, "heating to 298 K": 2.5}, "PBE0-D3(BJ)_entropy_at_298_K_J_per_mol_K": 208, "ωB97M-V_Gibbs_energy_at_1_bar_kJ_per_mol": {"298 K": 141, "500 K": 99, "700 K": 58}, "D3(BJ)_dispersion's_part_of_PBE0's_value_kJ_per_mol": 59.4}, "ceilings_on_the_rate": {"method": "A rough ceiling, as no path was searched: the equilibrium constant, times the rate at which the two products would rejoin if every collision of hard spheres 5 Å across did so, and at most kT/h. A barrier to rejoining, a change of spin or the need to line up makes the real rate lower, perhaps by powers of ten. It's the forward rate alone, in the high-pressure limit, so a small molecule at a reactor's pressure can be far slower, and a surface far faster. The rates aren't checked against measurements, and an error of 10 kJ/mol changes one 8-fold at 300 °C. The methods share their entropies, whose error can be tenfold too, and isn't in the spread.", "200 °C": {"log10_of_the_rate_per_s": {"ωB97M-V": -2.2, "PBE0-D3(BJ)": -1.9, "r²SCAN-D4": -1.2, "ωB97M(2)": -1.5}, "spread_across_methods_in_powers_of_ten": 1.0, "in_ωB97M-V": {"set_by": "the products' parting", "ΔH_kJ_per_mol": 201, "log10_of_the_prefactor_of_exp(−ΔH/RT)_per_s": 20.0}}, "300 °C": {"log10_of_the_rate_per_s": {"ωB97M-V": 1.7, "PBE0-D3(BJ)": 1.9, "r²SCAN-D4": 2.4, "ωB97M(2)": 2.2}, "spread_across_methods_in_powers_of_ten": 0.8, "in_ωB97M-V": {"set_by": "the products' parting", "ΔH_kJ_per_mol": 199, "log10_of_the_prefactor_of_exp(−ΔH/RT)_per_s": 19.8}}, "400 °C": {"log10_of_the_rate_per_s": {"ωB97M-V": 4.3, "PBE0-D3(BJ)": 4.5, "r²SCAN-D4": 5.0, "ωB97M(2)": 4.8}, "spread_across_methods_in_powers_of_ten": 0.7, "in_ωB97M-V": {"set_by": "the products' parting", "ΔH_kJ_per_mol": 198, "log10_of_the_prefactor_of_exp(−ΔH/RT)_per_s": 19.7}}}, "species": [{"species": "[Al(NMe2)3]2", "name": "tris(dimethylamido)aluminium dimer", "formula": "C12H36Al2N6", "spin": "singlet", "starts_relaxed": {"by the learned potential": 72, "by DFT, until clearly higher": 2}, "in_PBE0-D3(BJ)": {"bonds_to_the_centre": [{"ligand": "NMe2", "count": 4, "distances_Å": {"Al–N": 1.799}, "bond_order": 0.79, "relaxed_force_constant_N_per_m": 337, "ligand's_intrinsic_charge_e": -0.43}, {"ligand": "NMe2", "count": 2, "binds": "bridging", "distances_Å": {"Al–N": [1.964, 1.973]}, "sum_of_those_bonds'_orders": 0.96, "ligand's_intrinsic_charge_e": -0.29}], "angles_degrees": {"N–Al–N": [88, 112, 113, 116]}, "distance_between_the_centres_Å": 2.794, "bond_order_between_the_centres": 0.05, "centre's_charge_e": {"intrinsic": 1.16, "Bader": 2.47}, "dipole_moment_D": 0.88, "highest_filled_level_eV": -5.54, "orbital_gap_eV": 5.21, "zero_point_energy_kJ_per_mol": 1307.5, "entropy_at_298_K_J_per_mol_K": 765, "strongest_harmonic_infrared_bands_[cm⁻¹,km/mol]": [[619, 297], [1018, 456], [2945, 329], [2952, 566], [2971, 378]], "atoms_Å": "Al 0.000 0.000 0.000; C -0.350 -2.186 -1.749; N -0.827 -1.487 -0.584; C -1.981 -2.128 -0.018; H -1.112 -2.236 -2.542; H -0.065 -3.225 -1.518; H 0.528 -1.687 -2.166; H -2.331 -1.600 0.873; H -1.771 -3.169 0.278; H -2.821 -2.172 -0.731; C 2.732 -0.073 -0.812; N 1.437 0.536 -0.948; C 1.326 1.259 -2.186; H 3.539 0.674 -0.735; H 2.785 -0.699 0.081; H 2.981 -0.720 -1.670; H 2.006 2.124 -2.228; H 0.312 1.637 -2.335; H 1.561 0.628 -3.059; C -2.521 1.365 -0.417; N -1.263 1.469 0.324; C -0.703 2.811 0.107; H -2.355 1.562 -1.481; H -2.939 0.365 -0.327; H -3.256 2.093 -0.056; H -0.677 3.048 -0.960; H -1.300 3.574 0.616; H 0.319 2.871 0.477; Al -1.245 1.076 2.257; C -1.938 2.835 4.330; N -0.958 2.506 3.322; C 0.109 3.467 3.335; H -1.505 2.820 5.343; H -2.356 3.843 4.180; H -2.767 2.126 4.312; H 0.862 3.256 2.577; H -0.258 4.490 3.150; H 0.627 3.492 4.307; C -3.992 0.018 2.382; N -2.619 0.035 2.804; C -2.474 -0.641 4.069; H -4.351 -1.006 2.187; H -4.143 0.592 1.470; H -4.661 0.443 3.147; H -2.674 -1.721 3.992; H -1.465 -0.524 4.474; H -3.167 -0.244 4.828; C 1.605 0.606 2.335; N 0.351 -0.044 1.931; C 0.322 -1.391 2.511; H 1.578 0.890 3.392; H 1.791 1.498 1.737; H 2.453 -0.066 2.185; H 0.476 -1.353 3.594; H 1.114 -2.013 2.081; H -0.634 -1.872 2.316"}}, {"species": "Al(NMe2)3", "name": "tris(dimethylamido)aluminium", "formula": "C6H18AlN3", "spin": "singlet", "starts_relaxed": {"by the learned potential": 32, "by DFT, until clearly higher": 1}, "in_PBE0-D3(BJ)": {"bonds_to_the_centre": [{"ligand": "NMe2", "count": 3, "distances_Å": {"Al–N": 1.777}, "bond_order": 0.85, "relaxed_force_constant_N_per_m": 375, "ligand's_intrinsic_charge_e": -0.4}], "angles_degrees": {"N–Al–N": [120]}, "centre's_charge_e": {"intrinsic": 1.19, "Bader": 2.43}, "dipole_moment_D": 0.0, "highest_filled_level_eV": -5.92, "orbital_gap_eV": 5.6, "zero_point_energy_kJ_per_mol": 648.9, "entropy_at_298_K_J_per_mol_K": 486, "strongest_harmonic_infrared_bands_[cm⁻¹,km/mol]": [[1029, 400], [1231, 190], [1321, 187], [2967, 694], [2996, 330]], "atoms_Å": "Al 0.000 0.000 0.000; C 1.503 2.391 -0.331; N 0.896 1.431 0.555; C 1.099 1.763 1.941; H 1.321 2.129 -1.375; H 1.102 3.402 -0.168; H 2.592 2.452 -0.187; H 2.169 1.818 2.192; H 0.647 1.013 2.593; H 0.659 2.738 2.199; C -1.662 -2.085 0.988; N -1.279 -0.697 1.018; C -2.052 0.061 1.967; H -1.052 -2.644 0.276; H -2.716 -2.215 0.698; H -1.541 -2.561 1.972; H -1.926 -0.313 2.994; H -1.758 1.113 1.960; H -3.127 0.018 1.740; C -0.565 -1.472 -2.366; N 0.383 -0.734 -1.573; C 1.678 -0.660 -2.200; H -0.244 -2.512 -2.528; H -0.702 -1.020 -3.359; H -1.543 -1.499 -1.881; H 2.385 -0.112 -1.574; H 2.099 -1.660 -2.377; H 1.634 -0.153 -3.176"}}], "notes_on_the_results": {"remarks": ["The dimer is bridged by 2 NMe2."]}, "run_times": ["search over shapes, conformers and spins, with the learned potential OrbMol-v2, 2 runs (28 to 56 atoms): 255 to 1,883 s each on 4 vCPUs (AMD EPYC).", "PBE0-D3(BJ) relaxations and vibrations, in the DFT code (56 atoms): 575 s on 32 vCPUs (AMD EPYC).", "single points in four functionals, with PBE0's charges and bond orders, in the DFT code (56 atoms): 312 s on 32 vCPUs (AMD EPYC).", "PBE0-D3(BJ) relaxations and vibrations, in the DFT code (28 atoms): 111 s on 16 vCPUs (AMD EPYC).", "single points in four functionals, with PBE0's charges and bond orders, in the DFT code (28 atoms): 92 s on 16 vCPUs (AMD EPYC)."]}